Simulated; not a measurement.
{"formula": "Li3CeBi2S6", "space_group": "C2/m", "property": "band gap", "method": {"name": "HSE06, without phonons or spin–orbit coupling", "program": "dft", "known_error": "We have no test on such magnets, and in our tests on 44 magnetic insulators of 3d metals HSE06 missed the measured gap by 0.7 eV on average."}, "notes": ["The least direct gap is taken within one spin.", "Spin–orbit coupling, which is left out, may narrow this gap.", "In our tests on 266 insulators with bismuth, it took 0.45 eV off the gap in the median, and up to 1.7.", "HSE06's band edges were sought on its k-mesh, at points where the ground state's bands lie at or near their edges, and where its own levels pointed to a narrower gap. So a place that symmetry doesn't fix is usually taken from those bands, and is only rough.", "HSE06 with spin–orbit coupling isn't set up here for magnets.", "Coordinates of k are in the reciprocal axes of the conventional cell.", "The remaining notes are on the crystal's structure and ground state.", "r²SCAN leaves the 4f electron of trivalent Ce at the Fermi level, which can make an insulator a metal. A partly filled 4f shell has several states in r²SCAN, and a calculation can end in one that is up to 0.1 eV per atom above the lowest.", "r²SCAN can choose the wrong magnetic order, or give one to a crystal that really has none."], "caution": "The crystal's structure or ground state is in some doubt; see the notes after the results.", "values": {"band_gap_eV": 2.74, "gap_type": "between opposite spins", "valence_top_at": "zone-boundary point k = (0, 1, 0)", "conduction_bottom_at": "near k = (0.01, 0, 0.08)", "least_direct_gap_eV": 2.83, "least_direct_gap_at": "zone-boundary point k = (0, 1, 0)", "band_gap_with_spin_orbit_eV": null}, "structure": {"cell": {"a": 6.942, "b": 12.079, "c": 6.677, "beta": 109.67}, "sites": [["Li", "2a", 0, 0, 0], ["Li", "4g", 0, 0.3149, 0], ["Ce", "2d", 0, 0.5, 0.5], ["Bi", "4h", 0, 0.1649, 0.5], ["S", "4i", 0.2449, 0, 0.7582], ["S", "8j", 0.2472, 0.1679, 0.2405]], "relaxed_in": "r²SCAN", "starting_structure": "a calculated one from the Alexandria database"}, "ground_state": {"method": "r²SCAN", "program": "dft", "energy_above_hull_meV_per_atom": 8, "band_gap_eV": 0.9, "magnetic_order": "ferromagnetic", "kind_of_order_is_decided_in_this_method": false}, "notes_on_the_results": {"notes": ["The valence top is in the majority spin, and the conduction bottom in the other.", "The remaining notes are on the crystal's structure and ground state.", "The magnetic order is undecided, since the lowest states are too close to rank with confidence.", "The magnetic order is in doubt, since the runs that ranked the orders may have filled the orbitals differently."]}, "run_times": {"this_property": ["HSE06 single point with band energies (12 atoms, 3×3×3 k-mesh, bands at 7 k-points, spin-polarised): 2.8 min on 16 vCPUs (Intel Xeon)."]}}